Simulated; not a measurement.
{"formula": "ScIn3S6", "space_group": "R3", "property": "orbital make-up of the electronic states", "method": {"name": "r²SCAN, with Löwdin's projections of the states", "program": "our DFT code", "known_error": "In our tests on 61 crystals, our DFT code and VASP agreed within 0.05 eV on a centre and 1 point on a share nine times in ten, but another choice of orbitals often changes a share by 10 to 60% of itself, and typically moves a centre by 0.1 eV, or by 0.3 for an early metal's d and 0.7 for a metal's p."}, "notes": ["Our DFT code projects the states on free atoms' orbitals, made orthogonal by Löwdin's method, and our own script averages over energy, so counts and shares are approximate.", "A shell's centre is the mean energy of the middle 80% of its filled states, over all its element's atoms, and its marks are the means around their 10% and 90% points. Its count includes its share of the bonds, so a formally empty shell has one too.", "Energies are from the valence-band top, and states are counted down to −17 eV. A shell may have gaps between its marks, so its centre is a mean and needn't be a level. Weight in a distant band can pull a mark far out, and the centre too.", "The shares of the highest filled and the lowest empty state are means over any states that are degenerate with them. Those within 0.3 eV can differ, since a flatter band nearby can outweigh that state.", "The rest of the states lies in shells that aren't named, such as most elements' outer s, or in no orbital, as between the atoms. Most metals' empty p shells aren't projected on, so their neighbours' counts and shares take in part of that weight.", "The d shell of Sc is wide enough to take in part of the neighbours' states, so its weight in the filled states can be too high.", "These states are calculated without spin–orbit coupling, which would split In 5p.", "The remaining notes are on the crystal's structure and ground state.", "The gap in r²SCAN is typically 20 to 30% too narrow, by our tests."], "values": {"filled_shells": {"Sc 3d": {"electrons_per_atom": 1.5, "centre_eV": null, "lower_mark_eV": null, "upper_mark_eV": -0.7}, "In 5s": {"electrons_per_atom": 0.9, "centre_eV": -5.8, "lower_mark_eV": -12.4, "upper_mark_eV": -2.8}, "In 5p": {"electrons_per_atom": 1.5, "centre_eV": null, "lower_mark_eV": null, "upper_mark_eV": -1.4}, "S 3p": {"electrons_per_atom": 4.7, "centre_eV": -1.92, "lower_mark_eV": -4.6, "upper_mark_eV": -0.4}}, "shares_within_0.3_eV_of_the_valence_band_top_percent": {"S 3p": 95, "Sc 3d": 2, "In 5p": 1, "the rest": 2}, "shares_within_0.3_eV_of_the_conduction_band_bottom_percent": {"In 5s": 38, "Sc 3d": 28, "S 3p": 21, "In 5p": 3, "the rest": 10}, "shares_of_the_highest_filled_state_percent": {"S 3p": 97, "Sc 3d": 1, "the rest": 2}, "shares_of_the_lowest_empty_state_percent": {"In 5s": 39, "Sc 3d": 38, "S 3p": 14, "In 5p": 2, "the rest": 7}}, "structure": {"cell": {"a": 6.57, "c": 17.694}, "sites": [["Sc", "3a", 0, 0, 0], ["In", "3a", 0, 0, 0.2049], ["In", "3a", 0, 0, 0.4971], ["In", "3a", 0, 0, 0.7025], ["S", "9b", 0.0022, 0.701, 0.0978], ["S", "9b", 0.0077, 0.3085, 0.5984]], "relaxed_in": "r²SCAN", "starting_structure": "a calculated one from the Alexandria database"}, "ground_state": {"method": "r²SCAN", "program": "our DFT code", "energy_above_hull_meV_per_atom": 38, "magnetic_order": "none"}, "notes_on_the_results": {"notes": ["Part of Sc 3d lies far down, among the s bands, which pull its lower mark down to −9.2 eV, and can pull its centre too, which comes out at −2.47 eV, so neither is given as a value.", "Part of In 5p lies far down, among the s bands, which pull its lower mark down to −12.3 eV, and can pull its centre too, which comes out at −5.81 eV, so neither is given as a value."]}, "run_times": {"this_property": ["Our DFT code, r²SCAN single point with density of states (10 atoms, 5×5×5 k-mesh, 10×10×10 k-mesh for the density of states): 21 s on 16 vCPUs (AMD EPYC)."]}}